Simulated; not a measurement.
{"formula": "Ca3Fe5Sn3O16", "space_group": "Pm", "property": "orbital make-up of the electronic states", "method": {"name": "r²SCAN+U (U = 2.5 eV on Fe), with Löwdin's projections of the states", "program": "our DFT code", "known_error": "In our tests on eleven compounds of Cr to Ni, VASP's U, which acts on other orbitals than our DFT code's, gave the d states 1 to 9 points more of the valence edge, in one made the lowest empty state another band's, and moved the d states' centre up by up to 0.4 eV and the anion's p down by up to 0.6 in the five where those were compared, while another choice of orbitals often changes a share by 10 to 60% of itself."}, "notes": ["Our DFT code projects the states on free atoms' orbitals, made orthogonal by Löwdin's method, and our own script averages over energy, so counts and shares are approximate.", "A shell's centre is the mean energy of the middle 80% of its filled states, over all its element's atoms, and its marks are the means around their 10% and 90% points. Its count includes its share of the bonds, so a formally empty shell has one too.", "What a shell has below the lowest energy that is counted, as in the 2s bands of N, O and F, is left out, so its count can be short.", "Energies are from the Fermi level, and states are counted down to −12 eV, or −17 for Sn 5s. A shell may have gaps between its marks, so its centre is a mean and needn't be a level. Weight in a distant band can pull a mark far out, and the centre too.", "The U lowers the filled states of the shell that it acts on and raises the empty ones, so these figures depend on its size.", "Densities of states are of both spins, and are converged to about 5%, except beside narrow peaks and in dips. Those at the Fermi level are averaged over about 0.1 eV, so beside a steep edge they take in its tail.", "The rest of the states lies in shells that aren't named, such as most elements' outer s, or in no orbital, as between the atoms. Most metals' empty p shells aren't projected on, so their neighbours' counts and shares take in part of that weight.", "The empty d shell of Ca is projected on for the shares, and not for the counts.", "The d shell of Ca is wide enough to take in part of the neighbours' states, so its weight at the Fermi level can be too high.", "These states are calculated without spin–orbit coupling, which would split Sn 5p.", "The remaining notes are on the crystal's structure and ground state.", "r²SCAN+U can choose the wrong magnetic order, or give one to a crystal that really has none."], "caution": "The crystal's structure or ground state is in some doubt; see the notes after the results.", "values": {"filled_shells": {"Fe 3d": {"electrons_per_atom": 5.7, "centre_eV": -6.81, "lower_mark_eV": -8.7, "upper_mark_eV": -2.9}, "Sn 5s": {"electrons_per_atom": 0.6, "centre_eV": -8.43, "lower_mark_eV": -9.2, "upper_mark_eV": -6.4}, "Sn 5p": {"electrons_per_atom": 0.9, "centre_eV": -5.93, "lower_mark_eV": -7.6, "upper_mark_eV": -4.2}, "O 2p": {"electrons_per_atom": 5.2, "centre_eV": -4.41, "lower_mark_eV": -7.2, "upper_mark_eV": -2.6}}, "states_at_the_fermi_level_per_eV_per_atom": 0.056, "mean_states_per_eV_per_atom_in_ranges_from_the_fermi_level": {"−1.5 to 0 eV": 0.025, "−0.3 to 0 eV": 0.05, "0 to 0.3 eV": 0.094, "0 to 1.5 eV": 0.27}, "shares_at_the_fermi_level_percent": {"Fe 3d": 87, "O 2p": 11, "Ca 3d": 1, "the rest": 1}, "states_at_the_fermi_level_per_eV_per_atom_of_its_element": {"Ca 3d": 0.003, "Fe 3d": 0.27, "Sn 5s": 0.001, "Sn 5p": 0.001, "O 2p": 0.011}}, "structure": {"cell": {"a": 9.322, "b": 3.101, "c": 10.839, "beta": 90.24}, "sites": [["Ca", "1a", 0, 0, 0], ["Ca", "1a", 0.4942, 0, 0.1975], ["Ca", "1b", 0.0121, 0.5, 0.4934], ["Fe", "1a", 0.3181, 0, 0.9648], ["Fe", "1a", 0.3255, 0, 0.4462], ["Fe", "1a", 0.8228, 0, 0.2282], ["Fe", "1a", 0.8323, 0, 0.7357], ["Fe", "1b", 0.1669, 0.5, 0.2353], ["Sn", "1b", 0.2042, 0.5, 0.7335], ["Sn", "1b", 0.6625, 0.5, 0.9401], ["Sn", "1b", 0.6783, 0.5, 0.4594], ["O", "1a", 0.0507, 0, 0.6824], ["O", "1a", 0.1278, 0, 0.3653], ["O", "1a", 0.2292, 0, 0.1297], ["O", "1a", 0.3337, 0, 0.7789], ["O", "1a", 0.5411, 0, 0.4853], ["O", "1a", 0.6398, 0, 0.8194], ["O", "1a", 0.7281, 0, 0.0577], ["O", "1a", 0.8325, 0, 0.4187], ["O", "1b", 0.1648, 0.5, 0.9205], ["O", "1b", 0.2613, 0.5, 0.5519], ["O", "1b", 0.3646, 0.5, 0.3216], ["O", "1b", 0.4632, 0.5, 0.019], ["O", "1b", 0.6674, 0.5, 0.27], ["O", "1b", 0.7923, 0.5, 0.6231], ["O", "1b", 0.872, 0.5, 0.8644], ["O", "1b", 0.9641, 0.5, 0.1738]], "relaxed_in": "r²SCAN+U (U = 2.5 eV on Fe)", "starting_structure": "a calculated one from the Materials Project"}, "ground_state": {"method": "r²SCAN+U", "program": "our DFT code", "energy_above_hull_meV_per_atom": 65, "magnetic_order": "antiferromagnetic", "kind_of_order_is_decided_in_this_method": false}, "notes_on_the_results": {"notes": ["Within 1.5 eV of the Fermi level the density of states, per eV and atom and averaged over about 0.1 eV, is highest (0.52) at +0.85 eV. Unaveraged, it is under 0.002, as in a gap or a very light band, from about −1.72 to −0.72 eV.", "The remaining notes are on the crystal's structure and ground state.", "The magnetic order is undecided, since the lowest states are too close to rank with confidence.", "The electrons with a U may settle in several states, and this is the lowest that a search found in this cell.", "The ground state's Fermi level lies about 0.7 eV above a gap of about 1.1 eV, with 2 electrons between them for every 54 atoms.", "The crystal comes out as a metal with its U, which suits insulators: a U favours moments, and an order of charges or orbitals that would open a gap can be missed."]}, "run_times": {"this_property": ["Our DFT code, r²SCAN+U single point with density of states, 2 runs (54 atoms, 132 k-points, 504-point k-mesh for the density of states, spin-polarised): 18 to 24 min each on 16 vCPUs (AMD EPYC).", "Of these, the runs added for the analysis of the shells (methods run: r²SCAN+U) used 4.7 vCPU-hours.", "Of these, the runs added for the analysis of the Fermi level (methods run: r²SCAN+U) used 6.3 vCPU-hours.", "A calculation may also rest on runs that weren't added for it."]}}